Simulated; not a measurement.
{"formula": "Ta6Cr3Fe3C2", "space_group": "Imm2", "property": "relaxed structure and formation energy", "method": {"name": "r²SCAN", "program": "dft", "known_error": "On magnetic metals in our tests, it missed measured formation enthalpies by 0.08 eV per atom and volumes by 2% on average. Its competing phases and elements may have used any of our builds. Put on one zero, their energies agreed within 0.13 meV per atom in nine of ten, but about one magnetic run in fifty ended in another state."}, "notes": ["A learned potential took the relaxation's first steps, and DFT finished it. No distortion of lower symmetry was looked for, except any that an order of spins or orbitals brings, so the crystal may be unstable against one.", "The values with spin–orbit coupling rest on a further run, with no atom moved and the spins started along c. All the others leave it out.", "The hull is built from a list of measured and predicted phases of these elements, in the same method. Most of those were relaxed by a learned potential and then loosely by DFT, which in a few left the potential's cell as it was.", "In our tests the cohesive energies of 22 transition metals missed by 0.4 eV per atom on average, and a compound carries its elements' errors in proportion.", "The states at the Fermi level are averaged over about 0.1 eV.", "A label such as Ta1 counts that element's sites, in the structure's order.", "Our list of phases has no other structure of this formula, so none was compared.", "The relaxed crystal is itself among the listed phases, one from the Materials Project.", "r²SCAN puts the magnetic metals Cr, Fe and Co too low in energy beside many of their compounds, so one that has been made can seem unstable, most of all where that element is among its competing phases. In our tests, the formation energies of CoSb, Co₂P, Zr₂Co, HfCo₂, FeGe, FeSi and Cr₃Si lay about 0.1 to 0.2 eV per atom above measured ones, but those of Pt's alloys with Cr or Fe (CrPt₃, FePt, FePt₃ and Fe₃Pt) lay about as far below.", "r²SCAN can give a metal moments that are too large, or that the real one lacks, and can choose the wrong order."], "structure": {"cell": {"a": 8.064, "b": 8.095, "c": 11.437}, "sites": [["Ta", "2a", 0, 0, 0], ["Ta", "2a", 0, 0, 0.3875], ["Ta", "2b", 0, 0.5, 0.1362], ["Ta", "2b", 0, 0.5, 0.7517], ["Ta", "8e", 0.1934, 0.1935, 0.1946], ["Ta", "8e", 0.1914, 0.3077, 0.9438], ["Cr", "4c", 0.2464, 0, 0.8204], ["Cr", "4d", 0, 0.1558, 0.7701], ["Cr", "4d", 0, 0.2527, 0.5689], ["Fe", "4c", 0.159, 0, 0.6132], ["Fe", "4c", 0.3411, 0, 0.0233], ["Fe", "4d", 0, 0.3429, 0.3652], ["C", "4c", 0.2499, 0, 0.3192], ["C", "4d", 0, 0.2505, 0.0692]], "relaxed_in": "r²SCAN", "before_relaxation": {"source": "a calculated one from the Materials Project", "space_group": "Imm2", "cell": {"a": 8.067, "b": 8.094, "c": 11.444}, "sites": [["Ta", "2a", 0, 0, 0], ["Ta", "2a", 0, 0, 0.39], ["Ta", "2b", 0, 0.5, 0.1404], ["Ta", "2b", 0, 0.5, 0.7502], ["Ta", "8e", 0.1949, 0.1944, 0.1956], ["Ta", "8e", 0.1949, 0.3053, 0.9454], ["Cr", "4c", 0.251, 0, 0.8206], ["Cr", "4d", 0, 0.1554, 0.7722], ["Cr", "4d", 0, 0.2511, 0.5694], ["Fe", "4c", 0.1564, 0, 0.6157], ["Fe", "4c", 0.3467, 0, 0.022], ["Fe", "4d", 0, 0.3481, 0.3693], ["C", "4c", 0.2495, 0, 0.3206], ["C", "4d", 0, 0.251, 0.0703]]}}, "values": {"formation_energy_eV_per_atom": -0.25, "energy_above_hull_meV_per_atom": 81, "cohesive_energy_eV_per_atom": 6.49, "band_gap_eV": 0.0, "states_at_fermi_level_per_eV_per_atom": 0.37, "unenhanced_sommerfeld_coefficient_mJ_per_K2_per_mol_of_atoms": 0.87, "density_g_per_cm3": 12.75, "volume_Å3_per_atom": 13.33, "magnetic_order": "ferromagnetic", "kind_of_order_is_decided_in_this_method": true, "net_moment_μB_per_formula_unit": 6.09, "formation_energy_with_spin_orbit_eV_per_atom": -0.257, "band_gap_with_spin_orbit_eV": 0.0, "states_at_fermi_level_with_spin_orbit_per_eV_per_atom": 0.38, "dimensions_of_bonding": 3, "is_polar": true, "nearest_neighbours_Å": {"Ta–C": 2.16, "Cr–Cr": 2.42, "Cr–Fe": 2.43}, "neighbours": {"Ta1 and Ta4": "2 C at 2.16 to 2.18 Å (137 to 138° apart), 2 Fe at 2.76 to 2.91 Å, 4 Cr at 2.79 to 2.92 Å and 8 Ta at 3.00 to 3.14 Å", "Ta2 and Ta3": "2 C at 2.16 Å (138 to 139° apart), 4 Fe at 2.76 to 2.91 Å, 2 Cr at 2.91 to 2.94 Å and 8 Ta at 3.01 to 3.12 Å", "Ta5 and Ta6": "2 C at 2.16 to 2.17 Å (138 to 139° apart), 3 Fe at 2.76 to 2.91 Å, 3 Cr at 2.80 to 2.91 Å and 8 Ta at 3.00 to 3.14 Å", "Cr1": "2 Cr at 2.42 Å, 4 Fe (1 at 2.44, 2 at 2.46 and 1 at 2.47 Å) and 6 Ta at 2.86 to 2.94 Å [icosahedron]", "Cr2": "4 Cr (2 at 2.42, 1 at 2.43 and 1 at 2.52 Å), 2 Fe at 2.54 Å and 6 Ta at 2.79 to 2.92 Å [icosahedron]", "Cr3": "1 Cr at 2.43 Å, 5 Fe (2 at 2.43, 1 at 2.44 and 2 at 2.47 Å) and 6 Ta (3 at 2.89 and 3 at 2.91 Å) [icosahedron]", "Fe1": "5 Cr (3 at 2.47 and 2 at 2.54 Å), 1 Fe at 2.56 Å and 6 Ta (3 at 2.76, 1 at 2.88 and 2 at 2.91 Å) [icosahedron]", "Fe2 and Fe3": "3 Cr at 2.43 to 2.46 Å, 3 Fe at 2.54 to 2.56 Å and 6 Ta at 2.76 to 2.91 Å [icosahedron]", "C1 and C2": "6 Ta at 2.16 to 2.18 Å [CTa₆ octahedron]"}, "lowest_mixture_of_other_formulas": [{"formula": "Ta2C", "space_group": "P-3m1", "share_of_atoms": 0.429, "formation_energy_eV_per_atom": -0.698, "structure_is_from": "the Materials Project"}, {"formula": "Cr", "share_of_atoms": 0.214}, {"formula": "Ta6Fe7", "space_group": "R-3m", "share_of_atoms": 0.186, "formation_energy_eV_per_atom": -0.094, "structure_is_from": "the Materials Project"}, {"formula": "TaFe2", "space_group": "P6_3/mmc", "share_of_atoms": 0.171, "formation_energy_eV_per_atom": -0.083, "structure_is_from": "the Materials Project"}], "energy_above_that_mixture_meV_per_atom": 81}, "notes_on_the_results": {"notes": ["The formation energy is relative to bcc Ta, antiferromagnetic bcc Cr, ferromagnetic bcc Fe and graphite."]}, "run_times": {"relaxation_and_ground_state": ["The learned potential PET-OMat, first guess at the structure, which DFT may not use (28 atoms): 13 s on 4 vCPUs (AMD EPYC).", "r²SCAN single point (28 atoms, 3×3×3 k-mesh, spin-polarised): 56 s on 4 vCPUs (Intel Xeon).", "r²SCAN single point, 62 runs: from 19 s (28 atoms, 108 k-points, light settings) to 5.8 min (56 atoms, 54 k-points, spin-polarised, light settings) on 16 vCPUs, summing to 2.5 h.", "r²SCAN relaxation, 6 runs (spin-polarised): from 1.9 min (28 atoms, 5×5×5 k-mesh, 6 steps) to 21 min (56 atoms, 64 k-points, 12 steps) on 16 vCPUs (Intel Xeon), summing to 61 min.", "r²SCAN single point (28 atoms, 72 k-points, spin-polarised, light settings): 4.7 min on 16 vCPUs (AMD EPYC).", "r²SCAN single point with band energies (28 atoms, 6×6×6 k-mesh, bands at 95 k-points, spin-polarised): 4.6 min on 16 vCPUs (Intel Xeon).", "r²SCAN single point with density of states (28 atoms, 4×4×4 k-mesh, 8×8×8 k-mesh for the density of states, spin-polarised): 89 s on 16 vCPUs (Intel Xeon).", "r²SCAN+SOC single point with density of states (28 atoms, 4×4×4 k-mesh, 8×8×8 k-mesh for the density of states): 5.5 min on 16 vCPUs (Intel Xeon).", "Together these used 61 vCPU-hours."]}}